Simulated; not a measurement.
{"formula": "Mg2MnVN4", "space_group": "Pmn2_1", "property": "relaxed structure and formation energy", "method": {"name": "r²SCAN", "program": "dft", "known_error": "On magnetic metals in our tests, it missed measured formation enthalpies by 0.08 eV per atom and volumes by 2% on average. Its competing phases and elements may have used any of our builds. Put on one zero, their energies agreed within 0.13 meV per atom in nine of ten, but about one magnetic run in fifty ended in another state."}, "notes": ["A learned potential took the relaxation's first steps, and DFT finished it. No distortion of lower symmetry was looked for, except any that an order of spins or orbitals brings, so the crystal may be unstable against one.", "The hull is built from a list of measured and predicted phases of these elements, in the same method. Most of those were relaxed by a learned potential and then loosely by DFT, which in a few left the potential's cell as it was.", "In our tests the cohesive energies of 22 transition metals missed by 0.4 eV per atom on average, and a compound carries its elements' errors in proportion.", "The states at the Fermi level are averaged over about 0.1 eV.", "A label such as N1 counts that element's sites, in the structure's order.", "Our list of phases has no other structure of this formula, so none was compared.", "r²SCAN can give a metal moments that are too large, or that the real one lacks, and can choose the wrong order."], "caution": "Some of these results are doubtful; see the notes after them.", "values": {"formation_energy_eV_per_atom": -0.939, "energy_above_hull_meV_per_atom": 93, "cohesive_energy_eV_per_atom": 4.75, "band_gap_eV": 0.0, "states_at_fermi_level_per_eV_per_atom": 0.17, "unenhanced_sommerfeld_coefficient_mJ_per_K2_per_mol_of_atoms": 0.4, "density_g_per_cm3": 3.72, "volume_Å3_per_atom": 11.75, "magnetic_order": "antiferromagnetic", "kind_of_order_is_decided_in_this_method": false, "net_moment_μB_per_formula_unit": 0.0, "dimensions_of_bonding": 3, "is_polar": true, "nearest_neighbours_Å": {"V–N": 1.78, "Mn–N": 1.92, "Mg–N": 2.05}, "neighbours": {"Mg": "5 N (4 at 2.05 to 2.12 and 1 at 2.85 Å) [distorted MgN₅ trigonal bipyramid]", "Mn": "4 N (2 at 1.92 and 2 at 1.98 Å), 2 V at 3.08 and 3.15 Å and 4 Mg (2 at 3.10 and 2 at 3.15 Å) [MnN₄ tetrahedron, angles 103 to 125°]", "V": "4 N (1 at 1.78 and 3 at 1.83 Å), 2 Mg at 3.07 Å and 2 Mn at 3.08 and 3.15 Å [VN₄ tetrahedron, angles 105 to 116°]", "N1": "1 V at 1.78 Å, 1 Mn at 1.92 Å and 2 Mg at 2.05 Å", "N2": "1 V at 1.83 Å, 1 Mn at 1.92 Å and 2 Mg at 2.05 Å", "N3": "1 V at 1.83 Å, 1 Mn at 1.98 Å and 3 Mg (1 at 2.09, 1 at 2.12 and 1 at 2.85 Å)"}, "shortest_distances_of_other_pairs_Å": {"Mg–Mg": 3.17}, "lowest_mixture_of_other_formulas": [{"formula": "MgMnN2", "space_group": "R-3m", "share_of_atoms": 0.5, "formation_energy_eV_per_atom": -0.854, "structure_is_from": "the Materials Project"}, {"formula": "Mg2VN3", "space_group": "Cmc2_1", "share_of_atoms": 0.375, "formation_energy_eV_per_atom": -1.161, "structure_is_from": "the Materials Project"}, {"formula": "VN", "space_group": "P-6m2", "share_of_atoms": 0.125, "formation_energy_eV_per_atom": -1.355, "structure_is_from": "the Materials Project"}], "energy_above_that_mixture_meV_per_atom": 93}, "structure": {"cell": {"a": 6.622, "b": 5.721, "c": 4.964}, "sites": [["Mg", "4b", 0.2498, 0.1718, 0], ["Mn", "2a", 0, 0.6681, 0.006], ["V", "2a", 0, 0.3384, 0.5152], ["N", "2a", 0, 0.3523, 0.8737], ["N", "2a", 0, 0.6398, 0.3911], ["N", "4b", 0.2353, 0.1875, 0.427]], "relaxed_in": "r²SCAN", "before_relaxation": {"source": "a calculated one from the Alexandria database", "space_group": "Pmn2_1", "cell": {"a": 6.592, "b": 5.74, "c": 5.094}, "sites": [["Mg", "4b", 0.2498, 0.1729, 0], ["Mn", "2a", 0, 0.667, 0.0037], ["V", "2a", 0, 0.3388, 0.5099], ["N", "2a", 0, 0.3559, 0.8653], ["N", "2a", 0, 0.6382, 0.3778], ["N", "4b", 0.2389, 0.1862, 0.4191]]}}, "notes_on_the_results": {"notes": ["Through its 5 N, Mg shares edges with 2 Mg, 1 Mn and 1 V, and corners with 4 Mg (Mg–N–Mg 108 to 174°), 3 Mn and 3 V. Through its 4 N, Mn shares edges with 2 Mg, and corners with 6 Mg and 4 V. Through its 4 N, V shares edges with 2 Mg, and corners with 6 Mg and 4 Mn.", "The formation energy is relative to hcp Mg, antiferromagnetic δ-Mn (lower in r²SCAN than its usual form), bcc V and N₂ molecules.", "The magnetic order is undecided, since the lowest states are too close to rank with confidence.", "Its electrons could fill whole bands, but these overlap the next by at least 0.84 eV.", "Without a U, r²SCAN may turn an insulating nitride with moments into a metal: in our tests HSE06 opened a gap of over 0.3 eV in 12 of 40 such metals."]}, "run_times": {"relaxation_and_ground_state": ["The learned potential PET-OMat, first guess at the structure, which DFT may not use (16 atoms): 9 s on 4 vCPUs (AMD EPYC).", "r²SCAN single point (16 atoms, 48 k-points, spin-polarised): 20 s on 4 vCPUs (AMD EPYC).", "r²SCAN single point, 25 runs (spin-polarised): from 10 s (16 atoms, 240 k-points, light settings) to 41 s (32 atoms, 252 k-points) on 16 vCPUs (AMD EPYC), summing to 8.7 min.", "r²SCAN relaxation, 6 runs (spin-polarised): from 35 s (16 atoms, 200 k-points, 7 steps) to 2.2 min (32 atoms, 252 k-points, 6 steps) on 16 vCPUs (AMD EPYC), summing to 6.9 min.", "r²SCAN single point with band energies (32 atoms, 252 k-points, bands at 130 k-points, spin-polarised): 1.7 min on 16 vCPUs (AMD EPYC).", "Together these used 4.7 vCPU-hours."]}}